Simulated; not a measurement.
{"formula": "AgInTeS", "space_group": "Cc", "property": "electric field gradients and quadrupole couplings", "method": {"name": "r²SCAN+rVV10", "program": "dft", "known_error": "In our tests on 74 crystals, 83 quadrupole couplings of various elements lay typically 10% from the measured ones, and within 25% four times in five, though small ones can be far off."}, "notes": ["The gradients are for atoms at rest. Vzz is the tensor's principal value of largest size. A coupling is the size of eQVzz/h, for the isotope's tabulated quadrupole moment Q (Stone, IAEA, INDC(NDS)-0833, 2021).", "Spin–orbit coupling is left out, which can move the gradients at and beside In and Te. In our tests it moved some heavy elements' by next to nothing, and Bi's in Bi₂Se₃ by over half.", "The remaining notes are on the crystal's structure and ground state.", "r²SCAN+rVV10 puts Cu's and Ag's filled d levels too high, so such a compound's gap is typically 0.6 to 1.1 eV too narrow, and can close."], "caution": "Some of these results are doubtful; see the notes after them.", "structure": {"cell": {"a": 8.686, "b": 8.733, "c": 7.319, "beta": 124.99}, "sites": [["Ag", "4a", 0, 0.158, 0], ["In", "4a", 0.0338, 0.3859, 0.5003], ["Te", "4a", 0.1425, 0.1167, 0.7463], ["S", "4a", 0.1462, 0.3861, 0.2535]], "relaxed_in": "r²SCAN+rVV10", "starting_structure": "a calculated one from the Open Quantum Materials Database"}, "values": {"sites": {"Ag": {"Vzz_1e21_V_per_m2": 4.85, "asymmetry": 0.86}, "In": {"Vzz_1e21_V_per_m2": 0.79, "asymmetry": 0.88, "Vzz_axis": "at 75° to its shortest bond (to S)", "isotope": "115In", "quadrupole_coupling_size_MHz": 14.8, "highest_NQR_line_MHz": 2.31}, "Te": {"Vzz_1e21_V_per_m2": -28.3, "asymmetry": 0.55}, "S": {"Vzz_1e21_V_per_m2": -6.19, "asymmetry": 1.0, "isotope": "33S", "quadrupole_coupling_size_MHz": 10.4, "highest_NQR_line_MHz": 5.99}}}, "ground_state": {"method": "r²SCAN+rVV10", "program": "dft", "energy_above_hull_meV_per_atom": 34, "magnetic_order": "none"}, "notes_on_the_results": {"notes": ["By Löwdin's projections, In's p orbital along the axis of Vzz holds 0.54 electrons, and the two across it 0.54 each on average. These counts move charge from anions to cations, so they compare only between sites with like neighbours, and to about 0.03 electron. So small an imbalance says little about the gradient.", "Where the asymmetry is near 1, Vzz's sign and axis say little."]}, "run_times": {"this_property": ["r²SCAN+rVV10 single point with electric field gradients (8 atoms, 180 k-points): 38 s on 4 vCPUs (Intel Xeon).", "r²SCAN+rVV10 single point (8 atoms, 180 k-points): 48 s on 4 vCPUs (Intel Xeon).", "Together these used 5.7 vCPU-minutes."]}}